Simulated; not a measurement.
{"formula": "MgBeSi2P4", "space_group": "I-4", "property": "phonon spectrum", "method": {"name": "harmonic phonons by finite displacements in r²SCAN", "program": "The DFT code for the forces and phonopy 4.13 for the interpolation, with our own scripts for the force constants and sums", "known_error": "In our tests of r²SCAN on insulators without moments, the highest optical frequency at Γ, without any longitudinal shift, was typically 1.3% from the measured one (91 crystals) and the entropy at 298 K 1.2% (62), with nine in ten within about 6 and 4%, but one soft polar mode was 30% too low."}, "notes": ["The force constants are from frozen waves at 4 distinct wavevectors, on a superlattice that is at least 10 Å across.", "The LO–TO splitting is from Born charges and ε∞ found by perturbation theory with r²SCAN.", "The optical frequencies at Γ are without the shift of the longitudinal modes.", "The sums over the modes are given whether or not the crystal survives to each temperature, and leave out anharmonicity and thermal expansion.", "An instability between the calculated wavevectors could be missed, as could a weak one to a uniform strain.", "The Debye temperature is that of a Debye spectrum with the same mean frequency, and can lie far from the usual one, which rests on the sound waves.", "The dispersion's lines are in the reciprocal axes of the conventional cell, and run from Γ up to the wave that doubles the primitive cell. A point with * is interpolated, which is least sure for the lowest branches, and can make a real mode imaginary. At ζ = 0 the longitudinal modes have their shift for that direction.", "Wavevectors q are in the reciprocal axes of the conventional cell.", "The remaining notes are on the crystal's structure and ground state.", "The gap in r²SCAN is typically 20 to 30% too narrow, by our tests."], "values": {"has_imaginary_modes": false, "highest_frequency_cm-1": 543, "optical_frequencies_at_gamma_cm-1": [151, 151, 185, 229, 229, 239, 311, 333, 376, 376, 382, 411, 430, 445, 445, 461, 461, 485, 496, 496, 519], "highest_longitudinal_frequency_at_gamma_cm-1": 543, "frequencies_at_zone_boundary_cm-1": {"q = (1/2, 1/2, 0)": [109, 119, 123, 125, 132, 154, 200, 207, 281, 297, 353, 361, 384, 389, 413, 443, 450, 462, 480, 483, 484, 488, 497, 506], "q = (1/2, 0, 1/2)": [112, 128, 146, 170, 182, 188, 211, 226, 239, 265, 294, 345, 377, 398, 412, 423, 452, 460, 463, 482, 485, 490, 507, 519], "q = (0, 0, 1)": [116, 116, 147, 147, 147, 173, 173, 195, 230, 239, 354, 381, 388, 388, 413, 423, 449, 449, 469, 469, 512, 517, 517, 536]}, "dispersion_cm-1": {"(ζ, 0, 0)": {"ζ = 0": [0, 0, 0, 151, 151, 185, 229, 229, 239, 311, 333, 376, 380, 382, 411, 430, 445, 447, 461, 461, 485, 496, 519, 540], "ζ = 1/4*": [73, 79, 110, 151, 163, 189, 203, 226, 247, 297, 318, 365, 380, 395, 402, 420, 450, 456, 465, 474, 481, 492, 507, 535], "ζ = 1/2*": [115, 136, 143, 153, 190, 199, 204, 217, 235, 273, 294, 341, 373, 401, 415, 424, 457, 461, 463, 478, 487, 493, 494, 525], "ζ = 3/4*": [122, 131, 151, 157, 165, 179, 184, 200, 238, 255, 324, 347, 383, 409, 410, 423, 455, 460, 469, 478, 500, 501, 512, 522], "ζ = 1": [116, 116, 147, 147, 147, 173, 173, 195, 230, 239, 354, 381, 388, 388, 413, 423, 449, 449, 469, 469, 512, 517, 517, 536]}, "(ζ, ζ, 0)": {"ζ = 0": [0, 0, 0, 151, 151, 185, 229, 229, 239, 311, 333, 376, 380, 382, 411, 430, 445, 447, 461, 461, 485, 496, 519, 540], "ζ = 1/8*": [45, 56, 85, 150, 158, 188, 210, 223, 248, 306, 327, 371, 381, 388, 407, 423, 448, 455, 462, 468, 484, 496, 511, 535], "ζ = 1/4*": [83, 111, 138, 145, 162, 179, 192, 213, 240, 306, 330, 359, 383, 395, 403, 424, 452, 458, 466, 479, 484, 495, 502, 521], "ζ = 3/8*": [110, 128, 130, 132, 156, 162, 174, 217, 254, 310, 347, 353, 384, 392, 410, 434, 453, 461, 475, 482, 488, 492, 500, 504], "ζ = 1/2": [109, 119, 123, 125, 132, 154, 200, 207, 281, 297, 353, 361, 384, 389, 413, 443, 450, 462, 480, 483, 484, 488, 497, 506]}, "(0, 0, ζ)": {"ζ = 0": [0, 0, 0, 151, 151, 186, 229, 229, 241, 311, 333, 376, 376, 382, 422, 435, 445, 445, 461, 461, 489, 496, 496, 543], "ζ = 1/4*": [37, 37, 61, 151, 151, 180, 220, 220, 234, 314, 338, 372, 379, 379, 425, 434, 447, 447, 463, 463, 492, 498, 498, 542], "ζ = 1/2*": [72, 72, 120, 151, 151, 169, 201, 201, 218, 310, 344, 364, 383, 383, 425, 430, 449, 449, 467, 467, 500, 504, 504, 540], "ζ = 3/4*": [102, 102, 149, 149, 150, 181, 182, 182, 205, 279, 350, 374, 387, 387, 418, 425, 449, 449, 469, 469, 508, 512, 512, 537], "ζ = 1": [116, 116, 147, 147, 147, 173, 173, 195, 230, 239, 354, 381, 388, 388, 413, 423, 449, 449, 469, 469, 512, 517, 517, 536]}}, "density_of_states": {"bin_width_cm-1": 40, "percent_of_modes": [0, 1, 6, 11, 10, 6, 3, 6, 6, 8, 9, 15, 17, 2]}, "mean_frequency_cm-1": 331, "mean_frequency_by_element_cm-1": {"Mg": 279, "Be": 439, "Si": 354, "P": 305}, "debye_temperature_of_the_mean_frequency_K": 635, "widest_gap_cm-1": 0, "zero_point_energy_meV_per_atom": 61.5, "vibrational_free_energy_meV_per_atom": {"50 K": 61, "100 K": 60, "200 K": 52, "298 K": 36, "600 K": -50, "1000 K": -220}, "vibrational_entropy_J_per_K_mol_atoms": {"50 K": 0.8, "100 K": 4.0, "200 K": 11.9, "298 K": 19.1, "600 K": 34.5, "1000 K": 46.7}, "isochoric_heat_capacity_J_per_K_mol_atoms": {"50 K": 2.3, "100 K": 7.4, "200 K": 15.8, "298 K": 19.8, "600 K": 23.5, "1000 K": 24.4}, "isochoric_specific_heat_at_298_K_J_per_g_K": 0.744, "mean_on_site_force_constant_N_per_m": {"Mg": 134, "Be": 109, "Si": 243, "P": 202}, "rms_displacement_along_one_axis_at_298_K_Å": {"Mg": 0.096, "Be": 0.095, "Si": 0.077, "P": 0.08}, "rms_displacement_along_one_axis_at_0_K_Å": {"Mg": 0.057, "Be": 0.07, "Si": 0.048, "P": 0.048}, "rms_displacement_by_axis_at_298_K_Å": {"Mg": {"c": 0.1, "perpendicular to c": 0.094}, "Be": {"c": 0.095, "perpendicular to c": 0.095}, "Si": {"c": 0.075, "perpendicular to c": 0.078}, "P": {"c": 0.08, "perpendicular to c": 0.08}}}, "structure": {"cell": {"a": 5.368, "c": 10.417}, "sites": [["Mg", "2a", 0, 0, 0], ["Be", "2c", 0, 0.5, 0.25], ["Si", "2b", 0, 0, 0.5], ["Si", "2d", 0, 0.5, 0.75], ["P", "8g", 0.2288, 0.2354, 0.3657]], "relaxed_in": "r²SCAN", "starting_structure": "a calculated one from the Open Quantum Materials Database"}, "ground_state": {"method": "r²SCAN", "program": "dft", "energy_above_hull_meV_per_atom": 54, "magnetic_order": "none"}, "notes_on_the_results": {"notes": ["The zone's boundary is listed only where a wave doubles the cell. The softest mode there has 52% of its kinetic energy on P, 32% on Mg and 16% on Si, and moves the atoms mostly perpendicular to c. Mg moves furthest.", "The spectrum has no gap wider than 6 cm⁻¹."]}, "run_times": {"this_property": ["r²SCAN single point, 15 runs (8 atoms, 6×6×6 k-mesh): 16 to 29 s each on 4 vCPUs (AMD EPYC), summing to 6.4 min.", "r²SCAN single point, 44 runs (16 atoms, 108 k-points): 11 to 28 s each on 16 vCPUs, summing to 11 min.", "r²SCAN DFPT permittivity and Born charges with their ground state (8 atoms, 5×5×5 k-mesh, further k-points of its own for the field's response): 12 s on 16 vCPUs (AMD EPYC).", "phonopy, phonon spectrum and thermal properties from given force constants (8 atoms): 3 s on 4 vCPUs (AMD EPYC).", "phonopy, phonon density of states from given force constants (8 atoms): 2 s on 4 vCPUs (AMD EPYC).", "phonopy, phonon dispersion from given force constants (8 atoms): 2 s on 4 vCPUs (AMD EPYC).", "Together these used 3.4 vCPU-hours."]}}